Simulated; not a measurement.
{"formula": "LuZrF7", "space_group": "P2_1", "property": "relaxed structure and formation energy", "method": {"name": "r²SCAN", "program": "dft", "known_error": "On oxides and halides in our tests, it missed measured formation enthalpies by 0.07 eV per atom and volumes by 1% on average. Its competing phases and elements may have used any of our builds. Put on one zero, their energies agreed within 0.13 meV per atom in nine of ten, but about one magnetic run in fifty ended in another state."}, "notes": ["A learned potential took the relaxation's first steps, and DFT finished it. No distortion of lower symmetry was looked for, except any that an order of spins or orbitals brings, so the crystal may be unstable against one.", "The hull is built from a list of measured and predicted phases of these elements, in the same method. Most of those were relaxed by a learned potential and then loosely by DFT, which in a few left the potential's cell as it was.", "In our tests the cohesive energies of 22 transition metals missed by 0.4 eV per atom on average, and a compound carries its elements' errors in proportion.", "A label such as F1 counts that element's sites, in the structure's order.", "The formation energy is relative to hcp Lu (ferromagnetic in r²SCAN, unlike the real metal; the moments lower that metal by about 25 meV per Lu atom), ω-Zr (lower in r²SCAN than its usual form) and F₂ molecules.", "The relaxed crystal is itself among the listed phases, one from the Materials Project.", "r²SCAN puts Lu's filled 4f levels above fluorine's 2p band, so a fluoride's gap can be too narrow in r²SCAN. In our tests two Lu fluorides' gaps lay 1.2 to 1.3 eV under those with Y in place of Lu, against 0.2 to 0.3 in HSE06.", "The gap of a halide in r²SCAN is typically 25 to 35% too narrow, by our tests."], "values": {"formation_energy_eV_per_atom": -4.182, "energy_above_hull_meV_per_atom": 18, "cohesive_energy_eV_per_atom": 5.98, "band_gap_eV": 6.5, "gap_is_direct": true, "least_direct_gap_eV": 6.5, "density_g_per_cm3": 4.92, "volume_Å3_per_atom": 14.98, "magnetic_order": "none", "dimensions_of_bonding": 3, "is_polar": true, "nearest_neighbours_Å": {"Zr–F": 2.0, "Lu–F": 2.13}, "neighbours": {"Lu": "8 F at 2.13 to 2.34 Å", "Zr": "6 F at 2.00 to 2.03 Å [ZrF₆ octahedron, angles 85 to 94°]", "F1": "2 Lu at 2.13 and 2.16 Å (164° apart)", "F2, F3, F4, F5, F6 and F7": "1 Zr at 2.00 to 2.03 Å and 1 Lu at 2.19 to 2.34 Å"}, "lowest_mixture_of_other_formulas": [{"formula": "LuZr3F15", "space_group": "C2/c", "share_of_atoms": 0.704, "formation_energy_eV_per_atom": -4.12, "structure_is_from": "the Materials Project"}, {"formula": "LuF3", "space_group": "Pnma", "share_of_atoms": 0.296, "formation_energy_eV_per_atom": -4.392, "structure_is_by_analogy": true}], "energy_above_that_mixture_meV_per_atom": 18}, "structure": {"cell": {"a": 5.961, "b": 5.71, "c": 8.135, "beta": 103.2}, "sites": [["Lu", "2a", 0.1502, 0, 0.1864], ["Zr", "2a", 0.3176, 0.9932, 0.7264], ["F", "2a", 0.0317, 0.2875, 0.0157], ["F", "2a", 0.0668, 0.2343, 0.7085], ["F", "2a", 0.1015, 0.7169, 0.711], ["F", "2a", 0.265, -0.0014, 0.4741], ["F", "2a", 0.3647, -0.006, 0.9786], ["F", "2a", 0.4302, 0.2546, 0.2639], ["F", "2a", 0.4267, 0.7329, 0.254]], "relaxed_in": "r²SCAN", "before_relaxation": {"source": "a calculated one from the Materials Project", "space_group": "P2_1", "cell": {"a": 5.913, "b": 5.605, "c": 8.069, "beta": 103.01}, "sites": [["Lu", "2a", 0.1513, 0, 0.185], ["Zr", "2a", 0.3146, 0.9903, 0.7268], ["F", "2a", 0.033, 0.2982, 0.0212], ["F", "2a", 0.0408, 0.2091, 0.712], ["F", "2a", 0.1228, 0.689, 0.7202], ["F", "2a", 0.2533, 0.0016, 0.4726], ["F", "2a", 0.3686, 0.0019, 0.9818], ["F", "2a", 0.4183, 0.2649, 0.2682], ["F", "2a", 0.4411, 0.7483, 0.2577]]}}, "notes_on_the_results": {"notes": ["Through its 8 F, Lu shares corners with 2 Lu and 6 Zr. Through its 6 F, Zr shares corners with 6 Lu.", "Another structure of this formula, one built by analogy in space group P2_1/c, lies 5 meV per atom below the crystal. That structure has a formation energy of −4.188 eV per atom and 14.7 Å³ per atom, and is listed with 36 atoms in its primitive cell. On its own mesh of k-points, that structure's gap is 6.6 eV in r²SCAN.", "No moments survive from a start with parallel spins.", "The band gap is direct, at Γ."]}, "run_times": {"relaxation_and_ground_state": ["The learned potential PET-MAD, first guess at the structure, which DFT may not use (18 atoms): 17 s on 4 vCPUs (AMD EPYC).", "r²SCAN single point (18 atoms, 36 k-points, spin-polarised): 15 s on 4 vCPUs (AMD EPYC).", "r²SCAN single point (18 atoms, 160 k-points): 9 s on 16 vCPUs (AMD EPYC).", "r²SCAN relaxation (18 atoms, 36 k-points, 7 steps): 8 s on 16 vCPUs (AMD EPYC).", "r²SCAN single point with band energies (18 atoms, 36 k-points, bands at 99 k-points): 22 s on 16 vCPUs (Intel Xeon).", "r²SCAN single point with band energies (18 atoms, 36 k-points, bands at 5 k-points): 9 s on 4 vCPUs (AMD EPYC).", "Together these used 13 vCPU-minutes."]}}